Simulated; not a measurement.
{"formula": "GaAs", "space_group": "P6_3mc", "property": "point defect", "of": {"defect": "Ga on As's site"}, "method": {"name": "r²SCAN supercell at one k-point, searched from several starting structures in PBEsol, corrected for its size, and set against HSE06's band edges", "program": "VASP 6.6.1, with our DFT code for the band edges and the permittivity, and pydefect 0.10.1 for the correction", "known_error": "This sort of defect wasn't checked systematically, but donors' levels deeper than 0.1 eV were 0.4 eV from measured ones on average, and anion vacancies' 0.6 eV; formation energies were 0.5 eV off for Schottky and Frenkel pairs, nearly all in halides, and a like calculation of neutral oxygen vacancies was 0.8 eV off."}, "notes": ["Charges from +2 to −2 were calculated, in a supercell of 48 atoms whose images lie 10.4 Å apart. There, at one mean-value k-point, away from Γ, VASP relaxed 16 defect structures with PBEsol, and then, with r²SCAN, the best at each charge that the defect held. A relaxation stops, often at its first step in the second functional, once it is predicted to gain under 4 meV more in the first or 8 meV in the second, and that gain is counted. One that runs out of steps may have up to 50 meV left. The size correction (after Kumagai and Oba) uses a static permittivity of 12.7 to 13.4 by axis."], "caution": "Some of these results are doubtful; see the notes after them.", "structure": {"cell": {"a": 3.994, "c": 6.587}, "sites": [["Ga", "2b", "1/3", "2/3", 0], ["As", "2b", "1/3", "2/3", 0.3739]], "relaxed_in": "r²SCAN", "starting_structure": "a calculated one from the Open Quantum Materials Database"}, "values": {"host_band_gap_eV": 1.34, "stable_charges": [0, -1, -2], "transition_levels": [{"charges": "0/-1", "above_valence_band_eV": 0.15, "below_conduction_band_eV": 1.19, "kind": "probably a shallow acceptor"}, {"charges": "-1/-2", "above_valence_band_eV": 0.72, "below_conduction_band_eV": 0.63}], "formation_energy_with_fermi_level_at_valence_band_top_eV": {"0": 1.7, "-1": 1.85, "-2": 2.56}, "formation_energy_with_fermi_level_in_mid_gap_eV": 1.18, "growth_for_these_energies": {"favours_the_defect": "most", "chemical_potentials_from_elements_at_0_K_eV": {"Ga": 0.0, "As": -0.89}, "in_equilibrium_with": ["elemental Ga"]}, "opposite_growth": {"chemical_potentials_from_elements_at_0_K_eV": {"Ga": -0.89, "As": 0.0}, "in_equilibrium_with": ["elemental As"], "adds_to_formation_energy_eV": 1.77}, "unpaired_electrons": {"0": null, "-1": 1, "-2": 0}, "capture_of_a_carrier": {"charge_before": -2, "captures": "hole", "zero_phonon_line_eV": 0.72, "relaxation_energy_eV": 0.14, "mean_phonon_energy_meV": 25, "huang_rhys_factor": 5.8, "classical_barrier_to_nonradiative_capture_eV": 0.58, "emission_peak_if_radiative_eV": 0.58, "emission_width_at_300_K_eV": 0.21}}, "ground_state": {"method": "r²SCAN", "program": "our DFT code", "energy_above_hull_meV_per_atom": 11, "magnetic_order": "none"}, "notes_on_the_results": {"notes": ["Aligned by the mean electrostatic potential, HSE06's valence-band top lies 0.15 eV below r²SCAN's, and its conduction-band bottom 0.25 eV above r²SCAN's, whose gap is 0.94 eV with the supercell's settings. Unless it is said below, a deep level stays put while those edges move, so its depth changes by that edge's shift.", "At a charge of 0 the hole has a wide orbital made of the band's own states, so that hole's energy is counted from the valence-band top, and moves with it from r²SCAN to HSE06.", "At a charge of −2, it has 4 Ga at 2.37 Å, where As had 4 Ga at 2.45 Å. At a charge of −1, with one unpaired electron and 37% of the atoms' spin on two Ga, it has 4 Ga at 2.37 to 2.46 Å, where As had 4 Ga at 2.45 Å. At a charge of 0, with two unpaired electrons, it has 4 Ga at 2.40 to 2.49 Å, where As had 4 Ga at 2.45 Å.", "At a charge of −2 the defect can capture a hole from the valence-band top, which frees 0.72 eV. The atoms then move, by 2.0 amu^½ Å in mass-weighted distance, and give 0.14 eV to phonons, so the emission peaks at 0.58 eV. Of that relaxation, 0.03 eV is the correction for the cell's size, mostly for the ions' polarisation beyond it. The motion and its forces are only those within the cell. By the forces that set off that motion, the phonons' mean energy is 25 meV, and so the Huang–Rhys factor is 5.8. That makes the band 0.14 eV wide at half its height in the cold, and 0.21 eV at 300 K. The two states' parabolas cross 0.58 eV up, which is the classical barrier to capture without light. Any error in HSE06's gap passes into these energies. Stiff modes rule the phonons' mean energy, so the Huang–Rhys factor is a lower bound. In our tests in GaN, this method's emission peaks were 0.15 to 0.9 eV too low.", "The spin isn't settled, since with no unpaired electrons the charge of 0 lies only about 0.08 eV higher than with two.", "With the Fermi level at the valence-band top, the formation energy is 2.36 eV at a charge of +2 and 1.92 eV at +1. By these runs those charges are never stable, and in a larger cell the defect may not keep them.", "With the Fermi level less than 0.06 eV below the conduction-band bottom its energy is below zero, so it would form until it had pushed the Fermi level back.", "The level (0/−1) is probably shallow, since nearly all of its depth is the correction for the cell's size. Each charge's spin was chosen at a k-point that splits degenerate levels, and in PBEsol unless another came close there, so a higher one may be the true one. Only the nearest neighbours are listed, so longer bonds may be left out.", "The remaining notes are on the crystal's structure and ground state.", "The crystal lies 11 meV per atom above another structure of this formula, a measured one (COD 9008845) in space group F-43m.", "At its size, the gap in r²SCAN is typically 20 to 40% too narrow, by our tests, and can be under half the real one."]}, "run_times": {"this_property": ["Our DFT code, r²SCAN single point (4 atoms, 144 k-points): 5 s on 4 vCPUs (AMD EPYC).", "Our DFT code, HSE06 single point with band energies (4 atoms, 196 k-points, bands at 1 k-point): 20 s on 16 vCPUs (AMD EPYC).", "Our DFT code, r²SCAN single point with band energies (4 atoms, 320 k-points, bands at 4 k-points): 7 s on 4 vCPUs (AMD EPYC).", "Our DFT code, r²SCAN DFPT Γ-point phonons, permittivity and Born charges with their ground state (4 atoms, 320 k-points, 1,152-point k-mesh for the density and further k-points of its own for the field's response): 88 s on 4 vCPUs (AMD EPYC).", "pydefect, finite-size charge corrections, 20 runs: 2 to 3 s each on 4 vCPUs, summing to 47 s.", "Its runs, timed or not, include those on the perfect crystal, and any on an element, but not those behind its hull of competing phases."]}}